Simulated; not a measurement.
{"formula": "CaGa2Se4", "space_group": "Fddd", "property": "point defect", "of": {"defect": "Li on Ca's site", "site": ["Ca", "16g", 0.125, 0.125, 0.3729]}, "method": {"name": "r²SCAN supercell at one k-point, searched from several starting structures in PBEsol, corrected for its size, and set against HSE06's band edges", "program": "VASP 6.6.1, with our DFT code for the band edges and the permittivity, and pydefect 0.10.1 for the correction", "known_error": "Twenty-four acceptors' levels were 0.26 eV from measured ones on average, and mostly too deep, and localised holes were up to 0.8 eV too deep; formation energies were 0.5 eV off for Schottky and Frenkel pairs, nearly all in halides, and a like calculation of neutral oxygen vacancies was 0.8 eV off."}, "notes": ["The remaining notes are on the crystal's structure and ground state.", "The gap in r²SCAN is typically 20 to 30% too narrow, by our tests."], "caution": "Some of these results are doubtful; see the notes after them.", "values": {"host_band_gap_eV": 3.03, "stable_charges": [0, -1], "further_charges_may_be_stable": true, "transition_levels": [{"charges": "0/-1", "above_valence_band_eV": 0.43, "below_conduction_band_eV": 2.6}], "formation_energy_with_fermi_level_at_valence_band_top_eV": {"0": 1.34, "-1": 1.77}, "formation_energy_with_fermi_level_in_mid_gap_eV": 0.26, "growth_for_these_energies": {"favours_the_defect": "most", "chemical_potentials_from_elements_at_0_K_eV": {"Li": -2.47, "Ca": -4.71}, "in_equilibrium_with": ["elemental Se", "solid Ga₂Se₃ from the Materials Project", "solid LiGaSe₂ from the Materials Project"]}, "unpaired_electrons": {"0": 1, "-1": 0}}, "structure": {"origin_choice": 2, "cell": {"a": 12.737, "b": 21.107, "c": 21.213}, "sites": [["Ca", "8a", 0.125, 0.125, 0.125], ["Ca", "8b", 0.125, 0.125, 0.625], ["Ca", "16g", 0.125, 0.125, 0.3729], ["Ga", "32h", 0.0848, 0.3044, 0.2497], ["Ga", "32h", 0.1237, 0.2612, 0.7506], ["Se", "32h", 0.0021, 0.0932, 0.2486], ["Se", "32h", 0.016, 0.083, 0.7514], ["Se", "32h", -0.0016, 0.2502, 0.1631], ["Se", "32h", 0.0016, 0.2501, 0.6636]], "relaxed_in": "r²SCAN", "starting_structure": "a measured one from the Crystallography Open Database"}, "ground_state": {"method": "r²SCAN", "program": "our DFT code", "energy_above_hull_meV_per_atom": 0, "magnetic_order": "none"}, "notes_on_the_results": {"notes": ["Charges from +1 to −1 were calculated, in a supercell of 56 atoms whose images lie 12.3 Å apart. There, at one mean-value k-point, away from Γ, VASP relaxed ten defect structures with PBEsol, and then, with r²SCAN, the best at each charge that the defect held. A relaxation stops, often at its first step in the second functional, once it is predicted to gain under 4 meV more in the first or 8 meV in the second, and that gain is counted. One that runs out of steps may have up to 50 meV left. The size correction (after Kumagai and Oba) uses a static permittivity of 9.8 to 12.6 by axis. Of three sites it is on the one that is lowest at a charge of −1, by 0.00 and 0.01 eV in PBEsol. Its other charges were started only there, and on another site its levels may differ.", "Aligned by the mean electrostatic potential, HSE06's valence-band top lies 0.28 eV below r²SCAN's, and its conduction-band bottom 0.31 eV above r²SCAN's, whose gap is 2.44 eV with the supercell's settings. Unless it is said below, a deep level stays put while those edges move, so its depth changes by that edge's shift.", "At the level (0/−1) the hole is localised on a single Se (one with 1 Ca and 2 Ga neighbours), though it is at the point of spreading. Its energy is taken from the orbital that it empties, in the distorted cell with that orbital filled, since r²SCAN would spread it out, and moves with the valence-band top from r²SCAN to HSE06. In our tests holes that spread this far over their neighbours came out 0.2 to 0.3 eV too deep in a cell of the usual size. It isn't known whether the defect can turn positive, since no starting structure put a second hole into the first one's distortion.", "At a charge of −1, it has 8 Se at 3.07 to 3.32 Å, where Ca had 8 Se at 3.14 to 3.21 Å. At a charge of 0 the defect has the localised hole. 49% of its orbital is on one Se, with 8% on another Se nearby. The first Se's 2 bonds to Ga, of 2.41 Å, lengthen by 0.04 Å, and its bond to Ca, of 3.13 Å, hardly changes. The Se moves 0.26 Å relative to those neighbours. Farther out, one Li at 3.32 Å moves most, by 0.70 Å outwards.", "The following capture's numbers are only for information, and aren't settled, since the carrier is loosely trapped, and in GaN such a one's emission came out 0.8 eV too low. At a charge of 0 the defect can capture an electron from the conduction-band bottom, which frees 2.60 eV. The atoms then move, by 3.9 amu^½ Å in mass-weighted distance, and give 0.34 eV to phonons, so the emission peaks at 2.26 eV. Of that relaxation, 0.12 eV is the correction for the cell's size, mostly for the ions' polarisation beyond it. The motion and its forces are only those within the cell. By the forces that set off that motion, the phonons' mean energy is 22 meV, and so the Huang–Rhys factor is 16. That makes the band 0.20 eV wide at half its height in the cold, and 0.32 eV at 300 K. The two states' parabolas cross 3.8 eV up, which is the classical barrier to capture without light. Any error in HSE06's gap passes into these energies.", "With the Fermi level less than 1.26 eV below the conduction-band bottom its energy is below zero, so it would form until it had pushed the Fermi level back.", "Only the nearest neighbours are listed, so longer bonds may be left out. HSE06 often makes so wide a gap too narrow, by a few tenths of an eV or, in the widest, by over 2 eV, so levels may lie further from one edge or both than is given, and one just inside the true gap may be missed. The edges' error also passes into the formation energies of charged states, and of those with a shallow or localised carrier.", "The remaining notes are on the crystal's structure and ground state.", "An estimate puts this formula's other structure higher. It rests on a stored DFT result in our DFT code's r²SCAN+rVV10, shifted by a fit to the scale of our DFT code's r²SCAN. Only the shift depends on a structure that a learned potential relaxed."]}, "run_times": {"this_property": ["Our DFT code, r²SCAN single point (56 atoms, 2×2×2 k-mesh): 39 s on 4 vCPUs (AMD EPYC).", "Our DFT code, HSE06 single point with band energies (56 atoms, 4 k-points, bands at 3 k-points): 15 min on 32 vCPUs (AMD EPYC).", "Our DFT code, r²SCAN single point with band energies (56 atoms, 3×3×3 k-mesh, bands at 4 k-points): 35 s on 16 vCPUs (AMD EPYC).", "Our DFT code, r²SCAN DFPT Γ-point phonons, permittivity and Born charges with their ground state (56 atoms, 16 k-points, further k-points of its own for the field's response): 9.6 min on 16 vCPUs (AMD EPYC).", "pydefect, finite-size charge corrections, 17 runs: 2 to 3 s each on 4 vCPUs, summing to 38 s.", "Its runs, timed or not, include those on the perfect crystal, and any on an element, but not those behind its hull of competing phases."]}}